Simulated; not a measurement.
{"material": "FeB₄ on β-Ga₂O₃(001)", "family": "contacts to zinc oxide and gallium oxide", "design": {"semiconductor": "beta-Ga2O3", "face": "(001)", "contact": "FeB4"}, "name": "FeB₄ on β-Ga₂O₃(001)", "semiconductor": "beta-Ga2O3", "semiconductor_face": "(001)", "contact": "FeB4", "contact_structure": "relaxed from COD 1512396", "contact_space_group": "Pnnm", "spin": "none, so any magnetic order is left out", "terminating_element": null, "segregated_element": null, "method": "Periodic cells of alternating semiconductor and contact, each with two interfaces and its own orientation of the contact, which takes the strain. The learned potential PET-MAD chose each cell's endings and arrangement. The DFT code then relaxed all but the semiconductor's middle in r²SCAN (PAW, 480 eV). A barrier joins r²SCAN's Fermi level to the bulk's HSE06 band edges through the electrostatic potential in that middle. It and the interface energy are means of the cell's two interfaces. The interface energy is against the bulk semiconductor and the strained contact, whose strain energy is the learned potential's, at the chemical potentials given, which are in the middle of any range that is left free, and against the pure element for any added atoms. That with no reservoir has each cell at the potentials that favour it least, of those that the two crystals allow. A relaxation has settled once its forces are under 0.12 eV/Å and the next step promises under 0.03 eV, or once they are under 0.35 eV/Å and two steps have gained under 0.03 eV.", "check_against_measurements": {"summary": "This method failed its comparison with measurements on such contacts. Against published electron barriers of 28 contacts on ZnO and β-Ga₂O₃, it was 0.57 eV off (root mean square), and 0.28 eV too low on average. The difference between two contacts was 0.75 eV off, which is worse than the 0.25 eV of predicting none, as it makes barriers vary with the metal far more than measured ones do. Compounds and interface energies are unchecked. That comparison came before the search was made to favour stoichiometric faces, and a rerun of most of its cases was still worse than predicting none. The calculated gaps of ZnO and β-Ga₂O₃ are only 2.50 and 4.19 eV, against a measured 3.35 (as quoted in Allen's thesis, University of Canterbury, 2008) and 4.88 (as quoted by Mock et al., Physical Review B 96, 245205, 2017), so hole barriers are probably too low. So these values are this method's, and aren't known to be a real contact's.", "properties": {}}, "notes": ["every interface is clean and at 0 K; the search lets the outer 3 to 4 Å of each crystal mix, which for a reactive metal can take up most or all of the contact, as that may be only 11 Å thick", "the search is short and can miss the lowest arrangement, and the barriers have no image lowering or band bending", "the k-mesh is shifted to leave out the zone's centre, so states at a band's very edge aren't sampled; a negative barrier means that the Fermi level lies in the band, and its size is rough", "in choosing the cells, any more or less O than a stoichiometric face has was priced at whichever end of the semiconductor's range of chemical potentials favours it least"], "caution": "Some of these results are doubtful; see the notes after them.", "electron_barrier_eV": 0.2, "hole_barrier_eV": 3.98, "hse06_band_gap_eV": 4.19, "interface_energy_J_per_m2": 2.01, "interface_energy_with_no_reservoir_J_per_m2": 2.1, "values_are": "means over the cells", "cells_without_a_result": 0, "barrier_standard_error_eV": 0.16, "barrier_standard_error_is": "from the 0.27 eV by which such a contact's cells usually scatter", "chemical_potentials_against_the_elements_eV": {"Ga": -2.61, "O": -1.74, "Fe": -0.23, "B": -0.06}, "cells": [{"contact_face": "(011)", "contact_strains_percent": [1.4, 1.0], "area_angstrom2": 55.9, "formula": "B67Fe20Ga48O72", "electron_barrier_eV": 0.04, "hole_barrier_eV": 4.15, "interface_energy_J_per_m2": 2.13, "k_mesh": [4, 4, 1], "largest_force_eV_per_angstrom": 0.159, "relaxation_settled": true, "thickest_mixed_layer_angstrom": 0.0, "contact_atoms": 87, "contact_atoms_over_3.6_angstrom_from_the_semiconductors": 46, "structure_from_the_learned_potential": {"lattice_angstrom": [[4.557, 6.128, 0.0], [-4.557, 6.128, 0.0], [0.357, -5.086, 34.211]], "species": ["B", "B", "B", "B", "B", "B", "B", "B", "B", "B", "B", "B", "B", "B", "B", "B", "Fe", "Fe", "Fe", "Fe", "B", "B", "B", "B", "Ga", "O", "O", "O", "Ga", "Ga", "O", "O", "O", "Ga", "Ga", "Ga", "O", "O", "O", "O", "O", "O", "Ga", "Ga", "Ga", "O", "O", "O", "Ga", "Ga", "Ga", "O", "O", "O", "O", "O", "O", "Ga", "Ga", "Ga", "O", "O", "O", "Ga", "Ga", "Ga", "O", "O", "O", "O", "O", "O", "Ga", "Ga", "Ga", "O", "O", "O", "Ga", "Ga", "Ga", "O", "O", "O", "O", "O", "O", "Ga", "Ga", "Ga", "O", "O", "O", "Ga", "Ga", "Ga", "O", "O", "O", "O", "O", "O", "Ga", "Ga", "Ga", "O", "O", "O", "Ga", "Ga", "Ga", "O", "O", "O", "O", "O", "O", "Ga", "Ga", "Ga", "O", "O", "O", "Ga", "Ga", "Ga", "O", "O", "O", "O", "O", "O", "Ga", "Ga", "Ga", "O", "O", "O", "Ga", "Ga", "Ga", "O", "O", "O", "Fe", "Fe", "Fe", "Fe", "B", "B", "B", "B", "B", "B", "B", "B", "B", "B", "B", "B", "B", "B", "B", "Fe", "Fe", "Fe", "Fe", "B", "B", "B", "B", "B", "B", "B", "B", "B", "B", "B", "B", "B", "B", "B", "B", "Fe", "Fe", "Fe", "Fe", "B", "B", "B", "B", "B", "B", "B", "B", "B", "B", "B", "B", "B", "B", "B", "B", "Fe", "Fe", "Fe", "Fe"], "cartesian_positions_angstrom": [[2.34, 6.769, -14.032], [-2.048, 3.647, -14.031], [2.486, 3.646, -14.03], [-2.17, 6.708, -13.97], [-0.272, 3.936, -13.902], [0.59, 0.896, -13.859], [-0.277, 10.1, -13.854], [0.599, 7.04, -13.829], [2.88, 5.145, -13.291], [-1.676, 5.124, -13.27], [-2.542, 8.205, -13.255], [1.95, 8.221, -13.164], [0.085, 5.435, -13.084], [0.073, 11.606, -13.013], [0.262, 2.36, -12.961], [0.146, 8.541, -12.931], [-0.883, 6.984, -12.492], [1.294, 10.089, -12.48], [1.277, 3.954, -12.465], [3.516, 7.034, -12.455], [2.359, 5.227, -11.614], [-3.434, 5.558, -11.561], [2.399, 8.624, -11.399], [-0.358, 2.538, -11.273], [-1.148, 4.523, -10.88], [2.924, 6.087, -10.746], [-0.313, 6.262, -10.69], [-3.107, 6.388, -10.604], [0.173, 9.531, -10.42], [1.674, 3.415, -10.242], [1.632, 8.289, -10.197], [0.156, 2.246, -9.954], [-1.358, 8.594, -9.838], [1.415, 6.569, -9.446], [-1.507, 6.783, -9.289], [0.021, 0.483, -9.254], [-1.516, 4.782, -8.944], [0.044, 10.819, -8.895], [1.493, 4.705, -8.839], [3.019, 6.732, -8.136], [0.035, 6.791, -8.076], [-3.015, 6.798, -8.047], [-3.009, 4.793, -7.491], [-0.025, 4.806, -7.463], [3.035, 4.818, -7.41], [1.528, 9.027, -7.249], [-0.009, 2.902, -7.201], [-1.52, 9.056, -7.136], [3.031, 8.087, -6.805], [0.014, 8.13, -6.758], [1.512, 2.008, -6.729], [-1.521, 5.15, -6.306], [0.02, 11.288, -6.306], [1.504, 5.163, -6.29], [3.035, 7.611, -5.058], [0.003, 7.606, -5.035], [-3.041, 7.593, -5.019], [-1.519, 4.751, -4.484], [0.0, 10.878, -4.484], [1.519, 4.751, -4.484], [-1.519, 9.885, -4.196], [0.0, 3.757, -4.196], [1.519, 9.885, -4.196], [-1.519, 7.976, -3.866], [0.0, 1.848, -3.866], [1.519, 7.976, -3.866], [-1.519, 6.085, -3.178], [0.0, 12.213, -3.178], [1.519, 6.085, -3.178], [3.038, 8.141, -2.462], [0.0, 8.141, -2.462], [-3.038, 8.141, -2.462], [3.038, 6.251, -1.775], [0.0, 6.251, -1.775], [-3.038, 6.251, -1.775], [3.038, 4.341, -1.445], [0.0, 4.341, -1.445], [-3.038, 4.341, -1.445], [-1.519, 3.348, -1.156], [0.0, 9.476, -1.156], [1.519, 3.348, -1.156], [-1.519, 6.604, -0.616], [0.0, 0.476, -0.616], [1.519, 6.604, -0.616], [-1.519, 2.88, 0.616], [0.0, 9.008, 0.616], [1.519, 2.88, 0.616], [-1.519, 6.136, 1.156], [0.0, 0.008, 1.156], [1.519, 6.136, 1.156], [3.038, 5.143, 1.445], [0.0, 5.143, 1.445], [-3.038, 5.143, 1.445], [-1.519, 9.361, 1.775], [0.0, 3.233, 1.775], [1.519, 9.361, 1.775], [-1.519, 7.471, 2.462], [0.0, 1.343, 2.462], [1.519, 7.471, 2.462], [-1.519, 3.399, 3.178], [0.0, 9.527, 3.178], [1.519, 3.399, 3.178], [3.038, 7.636, 3.866], [0.0, 7.636, 3.866], [-3.038, 7.636, 3.866], [3.038, 5.727, 4.196], [0.0, 5.727, 4.196], [-3.038, 5.727, 4.196], [-1.519, 4.734, 4.484], [0.0, 10.861, 4.484], [1.519, 4.734, 4.484], [-1.515, 8.014, 5.044], [-0.005, 1.876, 5.058], [1.52, 8.008, 5.028], [-1.503, 4.286, 6.283], [-0.012, 10.423, 6.282], [1.515, 4.282, 6.284], [1.521, 7.51, 6.761], [-1.516, 7.533, 6.792], [-0.001, 1.391, 6.81], [-3.032, 6.546, 7.101], [-0.0, 6.578, 7.185], [3.034, 6.569, 7.202], [-3.034, 4.647, 7.39], [3.029, 4.659, 7.431], [0.004, 4.671, 7.435], [1.526, 8.856, 8.057], [-1.498, 8.863, 8.145], [-0.025, 2.717, 8.192], [1.484, 4.786, 8.826], [-0.031, 10.905, 8.853], [-1.465, 4.776, 8.856], [1.52, 2.843, 9.416], [0.051, 9.022, 9.419], [-1.56, 2.865, 9.433], [-3.042, 7.128, 9.735], [-0.05, 7.189, 10.045], [3.11, 7.131, 10.074], [-1.635, 6.009, 10.259], [1.518, 6.073, 10.269], [-4.393, 5.95, 10.319], [1.542, 9.288, 10.579], [-1.731, 9.444, 10.783], [-0.005, 3.095, 11.089], [-2.974, 4.464, 11.915], [1.688, 4.5, 11.971], [-0.708, 1.366, 11.984], [-0.545, 7.33, 12.039], [-1.533, 9.039, 12.159], [-1.866, 5.952, 12.444], [2.752, 5.943, 12.537], [-0.11, 3.26, 12.535], [-3.674, 6.26, 12.662], [0.996, 6.224, 12.783], [0.112, 9.326, 12.8], [-2.192, 7.537, 13.214], [-1.409, 4.406, 13.279], [-1.317, 10.491, 13.317], [2.378, 7.408, 13.376], [0.572, 1.677, 13.406], [0.373, 4.654, 13.418], [0.651, 7.75, 13.47], [0.47, 10.823, 13.483], [3.946, 6.236, 14.237], [1.664, 3.156, 14.225], [-0.65, 6.222, 14.259], [1.639, 9.27, 14.3], [-1.788, 4.597, 15.029], [2.766, 4.598, 15.045], [2.848, 7.686, 15.062], [-1.757, 7.688, 15.016], [0.933, 11.016, 15.241], [0.916, 4.872, 15.192], [0.089, 7.943, 15.232], [0.126, 1.829, 15.204], [2.385, 6.06, 15.856], [-2.182, 6.066, 15.85], [-1.335, 3.01, 15.857], [-1.352, 9.127, 15.854], [0.496, 9.4, 16.011], [0.519, 3.28, 15.996], [0.542, 6.334, 16.009], [-4.014, 6.343, 16.025], [-0.617, 4.736, 16.794], [-0.627, 10.859, 16.803], [1.662, 7.79, 16.81], [-2.898, 7.798, 16.816], [-1.759, 3.102, 17.628], [-1.763, 9.235, 17.633], [2.805, 6.165, 17.632], [-1.748, 6.169, 17.617], [0.933, 9.499, 17.787], [0.936, 3.382, 17.787], [0.11, 6.438, 17.783], [0.102, 0.313, 17.787], [2.38, 4.552, 18.42], [-2.175, 4.549, 18.412], [3.202, 7.614, 18.426], [-1.354, 7.622, 18.419], [0.507, 7.883, 18.585], [0.508, 1.765, 18.591], [0.52, 4.819, 18.59], [0.528, 10.947, 18.57], [-0.626, 3.177, 19.449], [-0.611, 9.296, 19.462], [1.651, 6.253, 19.435], [-2.896, 6.258, 19.413]]}, "structure_relaxed_in_r2scan": {"lattice_angstrom": [[4.557, 6.128, 0.0], [-4.557, 6.128, 0.0], [0.334, -5.212, 34.305]], "species": ["B", "B", "B", "B", "B", "B", "B", "B", "B", "B", "B", "B", "B", "B", "B", "B", "Fe", "Fe", "Fe", "Fe", "B", "B", "B", "B", "Ga", "O", "O", "O", "Ga", "Ga", "O", "O", "O", "Ga", "Ga", "Ga", "O", "O", "O", "O", "O", "O", "Ga", "Ga", "Ga", "O", "O", "O", "Ga", "Ga", "Ga", "O", "O", "O", "O", "O", "O", "Ga", "Ga", "Ga", "O", "O", "O", "Ga", "Ga", "Ga", "O", "O", "O", "O", "O", "O", "Ga", "Ga", "Ga", "O", "O", "O", "Ga", "Ga", "Ga", "O", "O", "O", "O", "O", "O", "Ga", "Ga", "Ga", "O", "O", "O", "Ga", "Ga", "Ga", "O", "O", "O", "O", "O", "O", "Ga", "Ga", "Ga", "O", "O", "O", "Ga", "Ga", "Ga", "O", "O", "O", "O", "O", "O", "Ga", "Ga", "Ga", "O", "O", "O", "Ga", "Ga", "Ga", "O", "O", "O", "O", "O", "O", "Ga", "Ga", "Ga", "O", "O", "O", "Ga", "Ga", "Ga", "O", "O", "O", "Fe", "Fe", "Fe", "Fe", "B", "B", "B", "B", "B", "B", "B", "B", "B", "B", "B", "B", "B", "B", "B", "Fe", "Fe", "Fe", "Fe", "B", "B", "B", "B", "B", "B", "B", "B", "B", "B", "B", "B", "B", "B", "B", "B", "Fe", "Fe", "Fe", "Fe", "B", "B", "B", "B", "B", "B", "B", "B", "B", "B", "B", "B", "B", "B", "B", "B", "Fe", "Fe", "Fe", "Fe"], "cartesian_positions_angstrom": [[2.375, 6.804, -14.106], [-2.019, 3.652, -14.098], [2.48, 3.69, -14.066], [-2.164, 6.738, -14.01], [-0.206, 3.94, -13.975], [0.596, 0.916, -13.902], [-0.27, 10.115, -13.923], [0.634, 7.041, -13.904], [2.825, 5.173, -13.328], [-1.628, 5.124, -13.347], [-2.534, 8.206, -13.234], [1.969, 8.216, -13.18], [0.14, 5.426, -13.16], [0.109, 11.615, -13.07], [0.276, 2.366, -13.012], [0.141, 8.554, -12.962], [-0.846, 6.997, -12.618], [1.296, 10.08, -12.548], [1.281, 3.902, -12.416], [3.562, 7.033, -12.516], [2.38, 5.173, -11.599], [-3.374, 5.508, -11.565], [2.445, 8.618, -11.411], [-0.357, 2.536, -11.297], [-1.013, 4.554, -11.173], [2.943, 6.056, -10.737], [-0.298, 6.274, -10.655], [-3.101, 6.296, -10.562], [0.177, 9.494, -10.445], [1.696, 3.377, -10.212], [1.654, 8.272, -10.221], [0.169, 2.214, -9.978], [-1.335, 8.578, -9.752], [1.398, 6.548, -9.481], [-1.52, 6.729, -9.283], [0.003, 0.463, -9.28], [-1.506, 4.803, -8.822], [0.036, 10.812, -8.862], [1.5, 4.69, -8.819], [3.024, 6.741, -8.13], [0.063, 6.803, -8.063], [-3.043, 6.817, -8.038], [-2.992, 4.809, -7.494], [-0.041, 4.823, -7.467], [3.042, 4.825, -7.43], [1.534, 9.05, -7.168], [-0.014, 2.923, -7.135], [-1.521, 9.074, -7.054], [3.033, 8.078, -6.816], [0.015, 8.129, -6.765], [1.508, 2.009, -6.732], [-1.52, 5.204, -6.258], [0.02, 11.306, -6.281], [1.51, 5.174, -6.271], [3.037, 7.62, -5.037], [0.004, 7.626, -5.014], [-3.042, 7.612, -4.997], [-1.519, 4.751, -4.484], [0.0, 10.878, -4.484], [1.519, 4.751, -4.484], [-1.519, 9.885, -4.196], [0.0, 3.757, -4.196], [1.519, 9.885, -4.196], [-1.519, 7.976, -3.866], [0.0, 1.848, -3.866], [1.519, 7.976, -3.866], [-1.519, 6.085, -3.178], [0.0, 12.213, -3.178], [1.519, 6.085, -3.178], [3.038, 8.141, -2.462], [0.0, 8.141, -2.462], [-3.038, 8.141, -2.462], [3.038, 6.251, -1.775], [0.0, 6.251, -1.775], [-3.038, 6.251, -1.775], [3.038, 4.341, -1.445], [0.0, 4.341, -1.445], [-3.038, 4.341, -1.445], [-1.519, 3.348, -1.156], [0.0, 9.476, -1.156], [1.519, 3.348, -1.156], [-1.519, 6.604, -0.616], [0.0, 0.476, -0.616], [1.519, 6.604, -0.616], [-1.519, 2.88, 0.616], [0.0, 9.008, 0.616], [1.519, 2.88, 0.616], [-1.519, 6.136, 1.156], [0.0, 0.008, 1.156], [1.519, 6.136, 1.156], [3.038, 5.143, 1.445], [0.0, 5.143, 1.445], [-3.038, 5.143, 1.445], [-1.519, 9.361, 1.775], [0.0, 3.233, 1.775], [1.519, 9.361, 1.775], [-1.519, 7.471, 2.462], [0.0, 1.343, 2.462], [1.519, 7.471, 2.462], [-1.519, 3.399, 3.178], [0.0, 9.527, 3.178], [1.519, 3.399, 3.178], [3.038, 7.636, 3.866], [0.0, 7.636, 3.866], [-3.038, 7.636, 3.866], [3.038, 5.727, 4.196], [0.0, 5.727, 4.196], [-3.038, 5.727, 4.196], [-1.519, 4.734, 4.484], [0.0, 10.861, 4.484], [1.519, 4.734, 4.484], [-1.516, 7.998, 5.023], [-0.006, 1.859, 5.041], [1.521, 7.992, 5.009], [-1.504, 4.277, 6.262], [-0.01, 10.413, 6.259], [1.514, 4.274, 6.262], [1.521, 7.508, 6.762], [-1.52, 7.532, 6.796], [-0.001, 1.383, 6.816], [-3.033, 6.529, 7.037], [-0.002, 6.563, 7.114], [3.034, 6.548, 7.148], [-3.033, 4.636, 7.404], [3.026, 4.639, 7.442], [0.003, 4.665, 7.442], [1.536, 8.848, 8.036], [-1.506, 8.863, 8.111], [-0.024, 2.718, 8.163], [1.471, 4.779, 8.801], [-0.012, 10.892, 8.805], [-1.462, 4.772, 8.828], [1.516, 2.823, 9.415], [0.065, 9.029, 9.437], [-1.549, 2.855, 9.435], [-3.044, 7.11, 9.687], [-0.065, 7.196, 9.966], [3.122, 7.118, 10.072], [-1.635, 6.016, 10.275], [1.499, 6.104, 10.28], [-4.37, 5.905, 10.345], [1.571, 9.269, 10.567], [-1.746, 9.484, 10.731], [0.019, 3.071, 11.046], [-2.989, 4.501, 11.914], [1.713, 4.508, 11.978], [-0.714, 1.381, 11.97], [-0.553, 7.358, 12.06], [-1.55, 9.009, 12.09], [-1.849, 5.945, 12.441], [2.759, 5.94, 12.582], [-0.11, 3.221, 12.511], [-3.678, 6.258, 12.663], [0.998, 6.215, 12.744], [0.082, 9.323, 12.763], [-2.217, 7.541, 13.169], [-1.399, 4.376, 13.244], [-1.325, 10.444, 13.313], [2.401, 7.401, 13.398], [0.568, 1.656, 13.421], [0.382, 4.61, 13.422], [0.68, 7.729, 13.442], [0.45, 10.782, 13.486], [3.95, 6.21, 14.246], [1.667, 3.12, 14.255], [-0.639, 6.173, 14.253], [1.658, 9.23, 14.29], [-1.777, 4.55, 15.021], [2.772, 4.549, 15.048], [2.858, 7.637, 15.097], [-1.743, 7.632, 15.001], [0.903, 10.945, 15.228], [0.88, 4.807, 15.181], [0.133, 7.863, 15.224], [0.166, 1.757, 15.198], [2.42, 6.01, 15.876], [-2.146, 6.021, 15.844], [-1.376, 2.965, 15.885], [-1.383, 9.065, 15.861], [0.494, 9.322, 16.015], [0.51, 3.211, 16.004], [0.556, 6.259, 16.006], [-4.003, 6.272, 16.017], [-0.617, 4.644, 16.835], [-0.627, 10.774, 16.83], [1.667, 7.707, 16.848], [-2.909, 7.725, 16.827], [-1.785, 3.025, 17.67], [-1.766, 9.15, 17.652], [2.824, 6.086, 17.669], [-1.729, 6.099, 17.63], [0.899, 9.399, 17.801], [0.917, 3.292, 17.81], [0.143, 6.343, 17.798], [0.13, 0.225, 17.797], [2.391, 4.466, 18.461], [-2.139, 4.484, 18.458], [3.17, 7.541, 18.478], [-1.362, 7.549, 18.445], [0.508, 7.785, 18.622], [0.503, 1.683, 18.609], [0.521, 4.723, 18.631], [0.55, 10.866, 18.602], [-0.639, 3.089, 19.476], [-0.592, 9.208, 19.417], [1.649, 6.152, 19.466], [-2.888, 6.193, 19.355]]}}, {"contact_face": "(011)", "contact_strains_percent": [1.4, 1.0], "area_angstrom2": 55.9, "formula": "B67Fe20Ga48O72", "electron_barrier_eV": 0.31, "hole_barrier_eV": 3.88, "interface_energy_J_per_m2": 2.04, "rough_electron_barriers_at_the_semiconductors_upper_and_lower_faces_from_the_field_in_its_middle_eV": [0.51, 0.1], "k_mesh": [4, 4, 1], "largest_force_eV_per_angstrom": 0.258, "relaxation_settled": true, "thickest_mixed_layer_angstrom": 0.0, "contact_atoms": 87, "contact_atoms_over_3.6_angstrom_from_the_semiconductors": 49, "structure_from_the_learned_potential": {"lattice_angstrom": [[4.557, 6.128, 0.0], [-4.557, 6.128, 0.0], [2.171, 0.095, 34.326]], "species": ["B", "B", "B", "B", "B", "B", "B", "B", "B", "B", "B", "B", "B", "B", "B", "B", "Fe", "Fe", "Fe", "Fe", "B", "B", "B", "B", "O", "O", "O", "Ga", "Ga", "O", "Ga", "O", "O", "Ga", "Ga", "Ga", "O", "O", "O", "O", "O", "O", "Ga", "Ga", "Ga", "O", "O", "O", "Ga", "Ga", "Ga", "O", "O", "O", "O", "O", "O", "Ga", "Ga", "Ga", "O", "O", "O", "Ga", "Ga", "Ga", "O", "O", "O", "O", "O", "O", "Ga", "Ga", "Ga", "O", "O", "O", "Ga", "Ga", "Ga", "O", "O", "O", "O", "O", "O", "Ga", "Ga", "Ga", "O", "O", "O", "Ga", "Ga", "Ga", "O", "O", "O", "O", "O", "O", "Ga", "Ga", "Ga", "O", "O", "O", "Ga", "Ga", "Ga", "O", "O", "O", "O", "O", "O", "Ga", "Ga", "Ga", "O", "O", "O", "Ga", "Ga", "Ga", "O", "O", "O", "O", "O", "O", "Ga", "Ga", "Ga", "O", "O", "O", "Ga", "Ga", "Ga", "O", "O", "O", "Fe", "Fe", "Fe", "Fe", "B", "B", "B", "B", "B", "B", "B", "B", "B", "B", "B", "B", "B", "B", "B", "Fe", "Fe", "Fe", "Fe", "B", "B", "B", "B", "B", "B", "B", "B", "B", "B", "B", "B", "B", "B", "B", "B", "Fe", "Fe", "Fe", "Fe", "B", "B", "B", "B", "B", "B", "B", "B", "B", "B", "B", "B", "B", "B", "B", "B", "Fe", "Fe", "Fe", "Fe"], "cartesian_positions_angstrom": [[-0.88, 4.121, -14.172], [-1.047, 7.226, -14.186], [-0.908, 10.266, -14.137], [3.505, 7.2, -14.059], [-2.835, 6.94, -13.985], [0.872, 3.843, -13.984], [0.888, 9.97, -13.981], [1.7, 6.948, -13.899], [-1.407, 5.747, -13.412], [-0.529, 2.673, -13.323], [3.104, 5.689, -13.302], [-0.542, 8.806, -13.299], [-3.158, 5.393, -13.228], [1.299, 5.42, -13.142], [1.227, 2.346, -13.07], [1.272, 8.513, -13.034], [0.223, 0.714, -12.615], [2.408, 3.868, -12.617], [0.062, 6.989, -12.619], [-2.052, 3.966, -12.583], [-0.706, 5.265, -11.816], [-1.301, 8.419, -11.74], [3.565, 5.329, -11.568], [-3.61, 5.202, -11.526], [-0.19, 6.044, -10.809], [-3.195, 6.326, -10.697], [3.127, 6.249, -10.577], [1.45, 3.595, -10.486], [-1.555, 3.315, -10.399], [-1.359, 8.384, -10.3], [0.19, 9.73, -10.241], [0.049, 2.467, -9.923], [1.476, 8.428, -9.842], [-1.575, 6.527, -9.441], [1.574, 6.608, -9.397], [-0.001, 0.633, -9.342], [1.51, 4.714, -8.921], [-1.583, 4.654, -8.886], [0.002, 10.836, -8.736], [-0.032, 6.73, -8.186], [-3.011, 6.808, -8.13], [3.042, 6.779, -8.064], [-0.017, 4.795, -7.481], [-3.046, 4.801, -7.413], [3.061, 4.828, -7.408], [-1.508, 9.033, -7.243], [-0.005, 2.914, -7.155], [1.5, 9.036, -7.103], [-0.012, 8.05, -6.811], [-3.028, 8.121, -6.777], [3.029, 8.111, -6.746], [-1.515, 5.182, -6.297], [0.008, 11.353, -6.256], [1.51, 5.155, -6.31], [3.038, 7.59, -5.02], [-0.009, 7.593, -5.053], [-3.033, 7.616, -5.043], [-1.519, 4.751, -4.484], [0.0, 10.878, -4.484], [1.519, 4.751, -4.484], [-1.519, 9.885, -4.196], [0.0, 3.757, -4.196], [1.519, 9.885, -4.196], [-1.519, 7.976, -3.866], [0.0, 1.848, -3.866], [1.519, 7.976, -3.866], [-1.519, 6.085, -3.178], [0.0, 12.213, -3.178], [1.519, 6.085, -3.178], [3.038, 8.141, -2.462], [0.0, 8.141, -2.462], [-3.038, 8.141, -2.462], [3.038, 6.251, -1.775], [0.0, 6.251, -1.775], [-3.038, 6.251, -1.775], [3.038, 4.341, -1.445], [0.0, 4.341, -1.445], [-3.038, 4.341, -1.445], [-1.519, 3.348, -1.156], [0.0, 9.476, -1.156], [1.519, 3.348, -1.156], [-1.519, 6.604, -0.616], [0.0, 0.476, -0.616], [1.519, 6.604, -0.616], [-1.519, 2.88, 0.616], [0.0, 9.008, 0.616], [1.519, 2.88, 0.616], [-1.519, 6.136, 1.156], [0.0, 0.008, 1.156], [1.519, 6.136, 1.156], [3.038, 5.143, 1.445], [0.0, 5.143, 1.445], [-3.038, 5.143, 1.445], [-1.519, 9.361, 1.775], [0.0, 3.233, 1.775], [1.519, 9.361, 1.775], [-1.519, 7.471, 2.462], [0.0, 1.343, 2.462], [1.519, 7.471, 2.462], [-1.519, 3.399, 3.178], [0.0, 9.527, 3.178], [1.519, 3.399, 3.178], [3.038, 7.636, 3.866], [0.0, 7.636, 3.866], [-3.038, 7.636, 3.866], [3.038, 5.727, 4.196], [0.0, 5.727, 4.196], [-3.038, 5.727, 4.196], [-1.519, 4.734, 4.484], [0.0, 10.861, 4.484], [1.519, 4.734, 4.484], [-1.523, 8.009, 5.057], [-0.001, 1.88, 5.015], [1.527, 8.011, 5.042], [-1.548, 4.294, 6.268], [0.003, 10.43, 6.294], [1.541, 4.277, 6.28], [-0.009, 1.37, 6.743], [1.531, 7.531, 6.799], [-1.506, 7.534, 6.82], [0.011, 6.536, 7.054], [3.042, 6.559, 7.187], [-3.041, 6.591, 7.208], [-0.016, 4.648, 7.361], [-3.045, 4.669, 7.447], [3.06, 4.654, 7.455], [-0.034, 2.734, 8.008], [1.549, 8.86, 8.132], [-1.504, 8.847, 8.21], [-1.565, 4.826, 8.818], [1.619, 4.769, 8.837], [0.014, 10.902, 8.89], [1.419, 2.838, 9.273], [-1.553, 2.95, 9.493], [0.116, 8.951, 9.538], [0.016, 7.07, 9.667], [-2.934, 7.197, 10.078], [3.019, 7.137, 10.116], [1.406, 5.991, 10.236], [-1.351, 5.966, 10.299], [0.04, 12.19, 10.318], [0.03, 3.329, 10.428], [1.578, 9.271, 10.858], [-1.006, 9.075, 11.211], [0.078, 4.504, 11.937], [2.322, 7.676, 11.95], [-2.358, 7.647, 11.969], [0.136, 10.58, 12.025], [1.325, 6.027, 12.414], [-3.347, 6.043, 12.46], [1.058, 2.975, 12.599], [-1.543, 5.723, 12.588], [-0.634, 8.769, 12.603], [3.088, 5.7, 12.702], [-0.684, 2.661, 12.81], [0.757, 7.614, 13.222], [1.652, 4.516, 13.282], [0.708, 1.463, 13.328], [-2.929, 4.602, 13.339], [-0.997, 7.306, 13.384], [-1.217, 4.23, 13.4], [3.486, 7.286, 13.459], [-1.112, 10.331, 13.48], [0.071, 5.763, 14.174], [-2.242, 8.828, 14.224], [0.055, 11.911, 14.24], [2.321, 8.852, 14.269], [1.163, 10.457, 15.046], [1.161, 4.33, 15.045], [1.17, 7.406, 14.999], [-3.342, 7.39, 15.073], [3.026, 7.118, 15.228], [-1.48, 7.124, 15.194], [-0.678, 4.06, 15.198], [-0.684, 10.187, 15.235], [0.758, 9.003, 15.843], [0.769, 2.876, 15.856], [-2.948, 5.938, 15.864], [1.59, 5.952, 15.837], [-1.096, 5.667, 15.989], [3.433, 5.674, 16.023], [-1.078, 2.598, 15.998], [-1.077, 8.727, 16.018], [-2.223, 4.216, 16.8], [2.318, 4.212, 16.811], [0.042, 7.276, 16.803], [0.049, 1.153, 16.815], [-3.374, 5.842, 17.636], [1.173, 5.844, 17.607], [1.188, 8.908, 17.616], [1.189, 2.769, 17.639], [-1.506, 2.506, 17.781], [-1.507, 8.638, 17.785], [-0.686, 5.568, 17.778], [3.877, 5.586, 17.788], [0.786, 10.519, 18.42], [0.78, 4.386, 18.41], [-2.973, 7.452, 18.445], [1.599, 7.462, 18.399], [-1.112, 7.189, 18.581], [3.466, 7.2, 18.601], [-1.071, 4.112, 18.582], [-1.075, 10.26, 18.577], [-2.229, 5.762, 19.44], [2.336, 5.768, 19.398], [0.031, 8.837, 19.419], [0.049, 2.691, 19.476]]}, "structure_relaxed_in_r2scan": {"lattice_angstrom": [[4.557, 6.128, 0.0], [-4.557, 6.128, 0.0], [2.171, 0.141, 34.415]], "species": ["B", "B", "B", "B", "B", "B", "B", "B", "B", "B", "B", "B", "B", "B", "B", "B", "Fe", "Fe", "Fe", "Fe", "B", "B", "B", "B", "O", "O", "O", "Ga", "Ga", "O", "Ga", "O", "O", "Ga", "Ga", "Ga", "O", "O", "O", "O", "O", "O", "Ga", "Ga", "Ga", "O", "O", "O", "Ga", "Ga", "Ga", "O", "O", "O", "O", "O", "O", "Ga", "Ga", "Ga", "O", "O", "O", "Ga", "Ga", "Ga", "O", "O", "O", "O", "O", "O", "Ga", "Ga", "Ga", "O", "O", "O", "Ga", "Ga", "Ga", "O", "O", "O", "O", "O", "O", "Ga", "Ga", "Ga", "O", "O", "O", "Ga", "Ga", "Ga", "O", "O", "O", "O", "O", "O", "Ga", "Ga", "Ga", "O", "O", "O", "Ga", "Ga", "Ga", "O", "O", "O", "O", "O", "O", "Ga", "Ga", "Ga", "O", "O", "O", "Ga", "Ga", "Ga", "O", "O", "O", "O", "O", "O", "Ga", "Ga", "Ga", "O", "O", "O", "Ga", "Ga", "Ga", "O", "O", "O", "Fe", "Fe", "Fe", "Fe", "B", "B", "B", "B", "B", "B", "B", "B", "B", "B", "B", "B", "B", "B", "B", "Fe", "Fe", "Fe", "Fe", "B", "B", "B", "B", "B", "B", "B", "B", "B", "B", "B", "B", "B", "B", "B", "B", "Fe", "Fe", "Fe", "Fe", "B", "B", "B", "B", "B", "B", "B", "B", "B", "B", "B", "B", "B", "B", "B", "B", "Fe", "Fe", "Fe", "Fe"], "cartesian_positions_angstrom": [[-0.959, 4.145, -14.188], [-1.113, 7.25, -14.215], [-0.926, 10.296, -14.167], [3.413, 7.22, -14.141], [-2.886, 6.991, -14.02], [0.81, 3.88, -14.024], [0.886, 10.021, -14.002], [1.645, 6.99, -13.932], [-1.434, 5.778, -13.405], [-0.63, 2.714, -13.344], [3.029, 5.75, -13.291], [-0.566, 8.861, -13.3], [-3.193, 5.471, -13.214], [1.228, 5.46, -13.166], [1.161, 2.382, -13.138], [1.284, 8.582, -13.043], [0.115, 0.793, -12.756], [2.354, 3.902, -12.673], [0.033, 7.048, -12.679], [-2.092, 4.086, -12.541], [-0.633, 5.36, -11.821], [-1.369, 8.458, -11.76], [3.596, 5.493, -11.596], [-3.641, 5.357, -11.524], [-0.126, 6.094, -10.751], [-3.144, 6.298, -10.544], [3.112, 6.282, -10.528], [1.47, 3.598, -10.487], [-1.544, 3.298, -10.445], [-1.367, 8.409, -10.326], [0.241, 9.795, -10.326], [0.058, 2.487, -9.894], [1.479, 8.457, -9.807], [-1.566, 6.516, -9.436], [1.537, 6.623, -9.43], [0.008, 0.657, -9.31], [1.527, 4.722, -8.889], [-1.55, 4.656, -8.827], [0.011, 10.835, -8.738], [-0.032, 6.746, -8.154], [-3.003, 6.81, -8.07], [3.04, 6.788, -8.047], [-0.018, 4.805, -7.482], [-3.038, 4.818, -7.425], [3.057, 4.844, -7.436], [-1.508, 9.054, -7.19], [-0.003, 2.931, -7.088], [1.505, 9.059, -7.044], [-0.007, 8.068, -6.813], [-3.024, 8.13, -6.762], [3.029, 8.114, -6.747], [-1.513, 5.194, -6.269], [0.004, 11.352, -6.246], [1.514, 5.166, -6.29], [3.039, 7.604, -5.0], [-0.007, 7.615, -5.035], [-3.033, 7.628, -5.014], [-1.519, 4.751, -4.484], [0.0, 10.878, -4.484], [1.519, 4.751, -4.484], [-1.519, 9.885, -4.196], [0.0, 3.757, -4.196], [1.519, 9.885, -4.196], [-1.519, 7.976, -3.866], [0.0, 1.848, -3.866], [1.519, 7.976, -3.866], [-1.519, 6.085, -3.178], [0.0, 12.213, -3.178], [1.519, 6.085, -3.178], [3.038, 8.141, -2.462], [0.0, 8.141, -2.462], [-3.038, 8.141, -2.462], [3.038, 6.251, -1.775], [0.0, 6.251, -1.775], [-3.038, 6.251, -1.775], [3.038, 4.341, -1.445], [0.0, 4.341, -1.445], [-3.038, 4.341, -1.445], [-1.519, 3.348, -1.156], [0.0, 9.476, -1.156], [1.519, 3.348, -1.156], [-1.519, 6.604, -0.616], [0.0, 0.476, -0.616], [1.519, 6.604, -0.616], [-1.519, 2.88, 0.616], [0.0, 9.008, 0.616], [1.519, 2.88, 0.616], [-1.519, 6.136, 1.156], [0.0, 0.008, 1.156], [1.519, 6.136, 1.156], [3.038, 5.143, 1.445], [0.0, 5.143, 1.445], [-3.038, 5.143, 1.445], [-1.519, 9.361, 1.775], [0.0, 3.233, 1.775], [1.519, 9.361, 1.775], [-1.519, 7.471, 2.462], [0.0, 1.343, 2.462], [1.519, 7.471, 2.462], [-1.519, 3.399, 3.178], [0.0, 9.527, 3.178], [1.519, 3.399, 3.178], [3.038, 7.636, 3.866], [0.0, 7.636, 3.866], [-3.038, 7.636, 3.866], [3.038, 5.727, 4.196], [0.0, 5.727, 4.196], [-3.038, 5.727, 4.196], [-1.519, 4.734, 4.484], [0.0, 10.861, 4.484], [1.519, 4.734, 4.484], [-1.524, 7.986, 5.041], [0.0, 1.86, 5.0], [1.527, 7.989, 5.021], [-1.539, 4.28, 6.248], [0.004, 10.413, 6.266], [1.539, 4.278, 6.264], [-0.003, 1.356, 6.744], [1.53, 7.511, 6.794], [-1.507, 7.52, 6.826], [0.009, 6.515, 7.004], [3.046, 6.535, 7.13], [-3.038, 6.558, 7.154], [-0.015, 4.634, 7.386], [-3.041, 4.633, 7.452], [3.068, 4.633, 7.466], [-0.014, 2.717, 7.989], [1.554, 8.84, 8.094], [-1.516, 8.84, 8.182], [-1.55, 4.813, 8.786], [1.612, 4.777, 8.821], [0.022, 10.882, 8.849], [1.421, 2.832, 9.286], [-1.544, 2.923, 9.503], [0.126, 8.946, 9.543], [0.0, 7.069, 9.626], [-2.917, 7.202, 10.05], [3.052, 7.127, 10.048], [1.416, 6.023, 10.238], [-1.348, 5.96, 10.308], [0.056, 12.184, 10.324], [0.035, 3.343, 10.406], [1.586, 9.203, 10.792], [-1.012, 9.092, 11.204], [0.048, 4.508, 11.953], [2.286, 7.64, 11.978], [-2.392, 7.674, 12.002], [0.042, 10.631, 12.069], [1.255, 6.048, 12.4], [-3.374, 6.067, 12.476], [1.042, 3.007, 12.592], [-1.59, 5.726, 12.57], [-0.633, 8.816, 12.591], [3.042, 5.738, 12.715], [-0.685, 2.673, 12.813], [0.717, 7.607, 13.231], [1.607, 4.556, 13.291], [0.688, 1.501, 13.348], [-2.993, 4.61, 13.368], [-1.026, 7.346, 13.398], [-1.281, 4.246, 13.379], [3.459, 7.327, 13.476], [-1.166, 10.359, 13.521], [0.011, 5.789, 14.193], [-2.296, 8.863, 14.275], [0.008, 11.94, 14.284], [2.277, 8.885, 14.301], [1.118, 10.495, 15.085], [1.104, 4.375, 15.066], [1.129, 7.444, 15.009], [-3.381, 7.429, 15.098], [3.019, 7.171, 15.241], [-1.493, 7.179, 15.193], [-0.76, 4.112, 15.201], [-0.756, 10.248, 15.257], [0.757, 9.038, 15.878], [0.763, 2.918, 15.886], [-3.029, 5.973, 15.897], [1.523, 5.989, 15.858], [-1.157, 5.717, 15.997], [3.38, 5.732, 16.046], [-1.118, 2.66, 16.018], [-1.107, 8.782, 16.029], [-2.269, 4.285, 16.854], [2.272, 4.274, 16.859], [-0.002, 7.334, 16.841], [0.002, 1.221, 16.864], [-3.43, 5.904, 17.684], [1.11, 5.894, 17.658], [1.167, 8.97, 17.668], [1.167, 2.83, 17.674], [-1.522, 2.581, 17.815], [-1.512, 8.713, 17.814], [-0.756, 5.639, 17.808], [3.809, 5.656, 17.826], [0.764, 10.58, 18.482], [0.761, 4.435, 18.472], [-3.046, 7.502, 18.489], [1.516, 7.514, 18.455], [-1.167, 7.259, 18.618], [3.4, 7.263, 18.64], [-1.119, 4.188, 18.641], [-1.116, 10.337, 18.625], [-2.26, 5.825, 19.462], [2.281, 5.846, 19.44], [-0.01, 8.915, 19.458], [0.001, 2.738, 19.432]]}}, {"contact_face": "(010)", "contact_strains_percent": [2.2, 1.0], "area_angstrom2": 55.9, "formula": "B74Fe20Ga48O72", "electron_barrier_eV": 0.26, "hole_barrier_eV": 3.93, "interface_energy_J_per_m2": 1.86, "rough_electron_barriers_at_the_semiconductors_upper_and_lower_faces_from_the_field_in_its_middle_eV": [0.12, 0.4], "k_mesh": [4, 4, 1], "largest_force_eV_per_angstrom": 0.123, "relaxation_settled": true, "thickest_mixed_layer_angstrom": 0.0, "contact_atoms": 94, "contact_atoms_over_3.6_angstrom_from_the_semiconductors": 61, "structure_from_the_learned_potential": {"lattice_angstrom": [[4.557, 6.128, 0.0], [-4.557, 6.128, 0.0], [1.422, -2.89, 35.663]], "species": ["B", "B", "B", "B", "B", "B", "B", "B", "B", "B", "B", "B", "B", "B", "B", "B", "Fe", "Fe", "Fe", "Fe", "B", "B", "B", "B", "B", "B", "O", "O", "O", "Ga", "Ga", "O", "Ga", "O", "O", "Ga", "Ga", "Ga", "O", "O", "O", "O", "O", "O", "Ga", "Ga", "Ga", "O", "O", "O", "Ga", "Ga", "Ga", "O", "O", "O", "O", "O", "O", "Ga", "Ga", "Ga", "O", "O", "O", "Ga", "Ga", "Ga", "O", "O", "O", "O", "O", "O", "Ga", "Ga", "Ga", "O", "O", "O", "Ga", "Ga", "Ga", "O", "O", "O", "O", "O", "O", "Ga", "Ga", "Ga", "O", "O", "O", "Ga", "Ga", "Ga", "O", "O", "O", "O", "O", "O", "Ga", "Ga", "Ga", "O", "O", "O", "Ga", "Ga", "Ga", "O", "O", "O", "O", "O", "O", "Ga", "Ga", "Ga", "O", "O", "O", "Ga", "Ga", "Ga", "O", "O", "O", "O", "O", "O", "Ga", "Ga", "Ga", "O", "O", "O", "Ga", "Ga", "Ga", "O", "O", "O", "B", "B", "B", "B", "Fe", "Fe", "Fe", "Fe", "B", "B", "B", "B", "B", "B", "B", "B", "B", "B", "B", "B", "B", "B", "B", "B", "Fe", "Fe", "Fe", "Fe", "B", "B", "B", "B", "B", "B", "B", "B", "B", "B", "B", "B", "B", "B", "B", "B", "Fe", "Fe", "Fe", "Fe", "B", "B", "B", "B", "B", "B", "B", "B", "B", "B", "B", "B", "B", "B", "B", "B", "Fe", "Fe", "Fe", "Fe"], "cartesian_positions_angstrom": [[-2.548, 5.274, -14.676], [2.07, 5.305, -14.606], [-2.502, 8.293, -14.596], [2.036, 8.352, -14.576], [-0.635, 5.276, -14.435], [3.938, 5.286, -14.389], [-0.619, 2.2, -14.345], [-0.614, 8.298, -14.292], [1.721, 3.736, -13.746], [1.518, 9.872, -13.62], [-2.973, 6.815, -13.512], [-0.126, 3.751, -13.49], [-0.246, 9.859, -13.462], [-0.256, 6.758, -13.377], [1.588, 6.771, -13.332], [-0.238, 0.67, -13.275], [-1.757, 5.14, -12.867], [-1.65, 2.556, -12.782], [2.934, 5.088, -12.78], [-1.733, 8.519, -12.739], [1.241, 3.911, -12.18], [0.769, 10.41, -12.153], [2.907, 6.931, -12.007], [-3.388, 6.07, -11.973], [-0.126, 5.943, -11.851], [-0.424, 4.053, -11.858], [2.972, 6.279, -10.772], [-3.163, 6.511, -10.68], [0.038, 6.414, -10.614], [0.154, 9.597, -10.339], [1.485, 3.348, -10.196], [-1.44, 8.524, -10.222], [-1.457, 3.308, -10.177], [1.568, 8.496, -9.755], [0.029, 2.352, -9.593], [-1.544, 6.677, -9.449], [-0.014, 0.484, -9.378], [1.524, 6.637, -9.381], [-1.544, 4.745, -8.916], [1.526, 4.704, -8.876], [-0.012, 10.839, -8.873], [-0.02, 6.764, -8.102], [-3.002, 6.762, -8.094], [3.032, 6.736, -8.084], [-3.027, 4.831, -7.439], [-0.012, 4.842, -7.426], [3.04, 4.817, -7.426], [-1.525, 9.036, -7.22], [1.523, 9.066, -7.097], [-0.009, 2.959, -7.033], [-0.002, 8.099, -6.782], [3.037, 8.091, -6.764], [-3.045, 8.097, -6.774], [-1.522, 5.205, -6.282], [0.002, 11.31, -6.287], [1.522, 5.189, -6.285], [3.036, 7.58, -5.024], [-0.006, 7.609, -5.036], [-3.033, 7.6, -5.03], [-1.519, 4.751, -4.484], [0.0, 10.878, -4.484], [1.519, 4.751, -4.484], [-1.519, 9.885, -4.196], [0.0, 3.757, -4.196], [1.519, 9.885, -4.196], [-1.519, 7.976, -3.866], [0.0, 1.848, -3.866], [1.519, 7.976, -3.866], [-1.519, 6.085, -3.178], [0.0, 12.213, -3.178], [1.519, 6.085, -3.178], [3.038, 8.141, -2.462], [0.0, 8.141, -2.462], [-3.038, 8.141, -2.462], [3.038, 6.251, -1.775], [0.0, 6.251, -1.775], [-3.038, 6.251, -1.775], [3.038, 4.341, -1.445], [0.0, 4.341, -1.445], [-3.038, 4.341, -1.445], [-1.519, 3.348, -1.156], [0.0, 9.476, -1.156], [1.519, 3.348, -1.156], [-1.519, 6.604, -0.616], [0.0, 0.476, -0.616], [1.519, 6.604, -0.616], [-1.519, 2.88, 0.616], [0.0, 9.008, 0.616], [1.519, 2.88, 0.616], [-1.519, 6.136, 1.156], [0.0, 0.008, 1.156], [1.519, 6.136, 1.156], [3.038, 5.143, 1.445], [0.0, 5.143, 1.445], [-3.038, 5.143, 1.445], [-1.519, 9.361, 1.775], [0.0, 3.233, 1.775], [1.519, 9.361, 1.775], [-1.519, 7.471, 2.462], [0.0, 1.343, 2.462], [1.519, 7.471, 2.462], [-1.519, 3.399, 3.178], [0.0, 9.527, 3.178], [1.519, 3.399, 3.178], [3.038, 7.636, 3.866], [0.0, 7.636, 3.866], [-3.038, 7.636, 3.866], [3.038, 5.727, 4.196], [0.0, 5.727, 4.196], [-3.038, 5.727, 4.196], [-1.519, 4.734, 4.484], [0.0, 10.861, 4.484], [1.519, 4.734, 4.484], [-1.523, 8.033, 5.027], [-0.006, 1.871, 5.051], [1.53, 8.014, 5.035], [-1.499, 4.29, 6.286], [-0.001, 10.441, 6.286], [1.504, 4.322, 6.313], [-1.516, 7.52, 6.759], [1.529, 7.5, 6.766], [-0.008, 1.37, 6.787], [0.002, 6.55, 7.057], [-3.03, 6.566, 7.136], [3.032, 6.564, 7.253], [-3.01, 4.677, 7.404], [3.029, 4.66, 7.432], [-0.01, 4.682, 7.479], [1.571, 8.866, 8.061], [-1.55, 8.876, 8.069], [-0.019, 2.67, 8.153], [0.022, 10.897, 8.819], [-1.485, 4.798, 8.886], [1.488, 4.716, 8.985], [0.028, 8.971, 9.28], [-1.53, 2.9, 9.387], [1.525, 2.783, 9.404], [-0.011, 7.161, 9.62], [-2.991, 7.073, 9.887], [2.765, 7.125, 10.216], [0.249, 11.964, 10.35], [-1.433, 6.168, 10.4], [1.16, 5.952, 10.45], [1.53, 9.441, 10.579], [-1.384, 9.232, 10.679], [-0.024, 3.021, 10.736], [3.156, 6.949, 11.553], [-1.222, 10.144, 11.661], [-0.066, 3.937, 11.793], [1.457, 9.622, 11.897], [-0.312, 5.671, 12.466], [-0.39, 11.69, 12.529], [-0.298, 2.136, 12.59], [-0.345, 8.413, 12.606], [-1.73, 3.896, 13.052], [-1.776, 6.979, 13.176], [2.77, 6.967, 13.221], [2.772, 3.952, 13.232], [0.968, 3.928, 13.246], [1.001, 7.008, 13.255], [-3.521, 6.962, 13.328], [0.904, 10.033, 13.36], [-1.38, 5.424, 14.067], [-1.361, 2.395, 14.129], [-1.416, 8.499, 14.141], [3.187, 5.456, 14.187], [0.508, 5.463, 14.331], [0.533, 11.572, 14.344], [0.504, 8.486, 14.374], [0.525, 2.36, 14.381], [-2.563, 6.941, 15.125], [1.985, 3.921, 15.108], [1.983, 6.994, 15.108], [-2.521, 3.908, 15.085], [-1.067, 8.503, 15.812], [3.48, 5.446, 15.836], [-1.049, 2.386, 15.802], [-1.055, 5.436, 15.769], [0.814, 2.37, 16.036], [0.792, 5.457, 16.009], [0.798, 8.507, 16.034], [-3.751, 5.436, 16.031], [-1.451, 6.963, 16.752], [-1.481, 10.036, 16.762], [3.091, 6.984, 16.756], [-1.454, 3.914, 16.743], [-3.332, 6.966, 17.008], [1.208, 3.915, 17.017], [1.216, 6.972, 17.01], [1.227, 10.037, 17.006], [-0.294, 2.397, 17.705], [-0.29, 5.422, 17.706], [-0.302, 8.52, 17.717], [-0.297, 11.556, 17.712], [-1.806, 6.972, 18.404], [2.754, 3.917, 18.433], [2.726, 6.965, 18.402], [-1.825, 3.916, 18.408], [-3.695, 6.972, 18.653], [0.892, 3.918, 18.691], [0.841, 6.965, 18.664], [0.874, 10.046, 18.672], [-1.397, 8.522, 19.389], [3.176, 5.444, 19.407], [-1.436, 2.376, 19.354], [-1.388, 5.43, 19.388], [0.446, 2.372, 19.592], [0.455, 5.427, 19.661], [0.461, 8.517, 19.623], [0.47, 11.576, 19.633], [-2.572, 6.977, 20.275], [2.01, 3.914, 20.373], [1.943, 6.95, 20.277], [-2.614, 3.932, 20.35]]}, "structure_relaxed_in_r2scan": {"lattice_angstrom": [[4.557, 6.128, 0.0], [-4.557, 6.128, 0.0], [1.579, -2.963, 35.648]], "species": ["B", "B", "B", "B", "B", "B", "B", "B", "B", "B", "B", "B", "B", "B", "B", "B", "Fe", "Fe", "Fe", "Fe", "B", "B", "B", "B", "B", "B", "O", "O", "O", "Ga", "Ga", "O", "Ga", "O", "O", "Ga", "Ga", "Ga", "O", "O", "O", "O", "O", "O", "Ga", "Ga", "Ga", "O", "O", "O", "Ga", "Ga", "Ga", "O", "O", "O", "O", "O", "O", "Ga", "Ga", "Ga", "O", "O", "O", "Ga", "Ga", "Ga", "O", "O", "O", "O", "O", "O", "Ga", "Ga", "Ga", "O", "O", "O", "Ga", "Ga", "Ga", "O", "O", "O", "O", "O", "O", "Ga", "Ga", "Ga", "O", "O", "O", "Ga", "Ga", "Ga", "O", "O", "O", "O", "O", "O", "Ga", "Ga", "Ga", "O", "O", "O", "Ga", "Ga", "Ga", "O", "O", "O", "O", "O", "O", "Ga", "Ga", "Ga", "O", "O", "O", "Ga", "Ga", "Ga", "O", "O", "O", "O", "O", "O", "Ga", "Ga", "Ga", "O", "O", "O", "Ga", "Ga", "Ga", "O", "O", "O", "B", "B", "B", "B", "Fe", "Fe", "Fe", "Fe", "B", "B", "B", "B", "B", "B", "B", "B", "B", "B", "B", "B", "B", "B", "B", "B", "Fe", "Fe", "Fe", "Fe", "B", "B", "B", "B", "B", "B", "B", "B", "B", "B", "B", "B", "B", "B", "B", "B", "Fe", "Fe", "Fe", "Fe", "B", "B", "B", "B", "B", "B", "B", "B", "B", "B", "B", "B", "B", "B", "B", "B", "Fe", "Fe", "Fe", "Fe"], "cartesian_positions_angstrom": [[-2.662, 5.376, -14.655], [1.947, 5.387, -14.59], [-2.617, 8.355, -14.552], [1.897, 8.417, -14.53], [-0.735, 5.371, -14.472], [3.831, 5.343, -14.356], [-0.765, 2.27, -14.336], [-0.705, 8.404, -14.285], [1.578, 3.809, -13.729], [1.435, 9.979, -13.664], [-3.075, 6.881, -13.479], [-0.251, 3.806, -13.491], [-0.296, 9.983, -13.346], [-0.375, 6.839, -13.38], [1.434, 6.84, -13.251], [-0.32, 0.71, -13.26], [-1.79, 5.234, -12.908], [-1.78, 2.69, -12.716], [2.74, 5.192, -12.796], [-1.829, 8.679, -12.764], [1.109, 4.012, -12.148], [1.019, 10.314, -12.093], [2.84, 6.986, -12.027], [-3.287, 6.086, -11.923], [-0.071, 5.968, -11.885], [-0.538, 4.173, -11.866], [2.978, 6.352, -10.76], [-3.141, 6.54, -10.633], [0.034, 6.452, -10.609], [0.181, 9.576, -10.314], [1.497, 3.329, -10.225], [-1.42, 8.555, -10.093], [-1.503, 3.282, -10.187], [1.553, 8.498, -9.598], [0.024, 2.378, -9.578], [-1.522, 6.682, -9.444], [-0.029, 0.514, -9.383], [1.521, 6.627, -9.398], [-1.539, 4.736, -8.879], [1.526, 4.704, -8.863], [-0.004, 10.868, -8.859], [-0.016, 6.766, -8.07], [-3.001, 6.782, -8.077], [3.031, 6.747, -8.062], [-3.027, 4.858, -7.444], [-0.013, 4.851, -7.442], [3.041, 4.836, -7.438], [-1.519, 9.065, -7.152], [1.521, 9.106, -7.004], [-0.009, 2.973, -7.002], [0.004, 8.11, -6.782], [3.033, 8.106, -6.77], [-3.043, 8.113, -6.776], [-1.519, 5.21, -6.262], [-0.0, 11.323, -6.268], [1.52, 5.187, -6.27], [3.037, 7.601, -5.011], [-0.005, 7.623, -5.019], [-3.033, 7.622, -5.017], [-1.519, 4.751, -4.484], [0.0, 10.878, -4.484], [1.519, 4.751, -4.484], [-1.519, 9.885, -4.196], [0.0, 3.757, -4.196], [1.519, 9.885, -4.196], [-1.519, 7.976, -3.866], [0.0, 1.848, -3.866], [1.519, 7.976, -3.866], [-1.519, 6.085, -3.178], [0.0, 12.213, -3.178], [1.519, 6.085, -3.178], [3.038, 8.141, -2.462], [0.0, 8.141, -2.462], [-3.038, 8.141, -2.462], [3.038, 6.251, -1.775], [0.0, 6.251, -1.775], [-3.038, 6.251, -1.775], [3.038, 4.341, -1.445], [0.0, 4.341, -1.445], [-3.038, 4.341, -1.445], [-1.519, 3.348, -1.156], [0.0, 9.476, -1.156], [1.519, 3.348, -1.156], [-1.519, 6.604, -0.616], [0.0, 0.476, -0.616], [1.519, 6.604, -0.616], [-1.519, 2.88, 0.616], [0.0, 9.008, 0.616], [1.519, 2.88, 0.616], [-1.519, 6.136, 1.156], [0.0, 0.008, 1.156], [1.519, 6.136, 1.156], [3.038, 5.143, 1.445], [0.0, 5.143, 1.445], [-3.038, 5.143, 1.445], [-1.519, 9.361, 1.775], [0.0, 3.233, 1.775], [1.519, 9.361, 1.775], [-1.519, 7.471, 2.462], [0.0, 1.343, 2.462], [1.519, 7.471, 2.462], [-1.519, 3.399, 3.178], [0.0, 9.527, 3.178], [1.519, 3.399, 3.178], [3.038, 7.636, 3.866], [0.0, 7.636, 3.866], [-3.038, 7.636, 3.866], [3.038, 5.727, 4.196], [0.0, 5.727, 4.196], [-3.038, 5.727, 4.196], [-1.519, 4.734, 4.484], [0.0, 10.861, 4.484], [1.519, 4.734, 4.484], [-1.522, 8.014, 5.01], [-0.007, 1.855, 5.028], [1.528, 7.994, 5.016], [-1.503, 4.271, 6.258], [0.001, 10.431, 6.267], [1.504, 4.31, 6.284], [-1.518, 7.52, 6.771], [1.52, 7.497, 6.77], [-0.008, 1.363, 6.786], [-0.004, 6.537, 7.014], [-3.032, 6.546, 7.062], [3.028, 6.548, 7.194], [-3.002, 4.667, 7.425], [3.024, 4.648, 7.439], [-0.016, 4.669, 7.477], [1.561, 8.844, 8.054], [-1.558, 8.878, 8.049], [-0.025, 2.657, 8.129], [0.026, 10.9, 8.795], [-1.497, 4.782, 8.83], [1.466, 4.729, 8.91], [0.022, 8.985, 9.306], [-1.528, 2.902, 9.389], [1.515, 2.79, 9.417], [-0.064, 7.182, 9.628], [-3.004, 7.062, 9.828], [2.753, 7.084, 10.26], [0.247, 11.948, 10.382], [-1.469, 6.217, 10.49], [1.114, 5.944, 10.426], [1.554, 9.418, 10.562], [-1.451, 9.326, 10.617], [-0.031, 3.031, 10.698], [3.107, 6.925, 11.611], [-1.292, 10.157, 11.677], [-0.12, 3.909, 11.806], [1.506, 9.388, 11.913], [-0.262, 5.65, 12.465], [-0.367, 11.67, 12.559], [-0.272, 2.144, 12.599], [-0.263, 8.471, 12.634], [-1.683, 3.882, 13.031], [-1.747, 7.028, 13.12], [2.806, 6.953, 13.245], [2.81, 3.928, 13.263], [1.045, 3.918, 13.209], [1.109, 7.012, 13.156], [-3.424, 6.971, 13.226], [1.024, 10.059, 13.336], [-1.318, 5.469, 14.075], [-1.289, 2.379, 14.156], [-1.327, 8.487, 14.169], [3.281, 5.449, 14.23], [0.569, 5.469, 14.301], [0.631, 11.595, 14.278], [0.587, 8.513, 14.36], [0.589, 2.344, 14.342], [-2.515, 6.93, 15.144], [2.013, 3.92, 15.129], [2.026, 6.98, 15.133], [-2.474, 3.924, 15.094], [-1.058, 8.503, 15.845], [3.463, 5.442, 15.887], [-1.05, 2.382, 15.828], [-1.039, 5.445, 15.781], [0.82, 2.364, 16.002], [0.802, 5.459, 15.982], [0.811, 8.508, 16.018], [-3.764, 5.444, 15.994], [-1.452, 6.962, 16.772], [-1.485, 10.028, 16.791], [3.088, 6.99, 16.783], [-1.448, 3.926, 16.762], [-3.34, 6.968, 16.972], [1.192, 3.916, 16.979], [1.215, 6.976, 16.989], [1.226, 10.047, 16.976], [-0.26, 2.401, 17.703], [-0.253, 5.436, 17.715], [-0.256, 8.513, 17.724], [-0.257, 11.56, 17.728], [-1.726, 6.971, 18.44], [2.839, 3.917, 18.473], [2.811, 6.966, 18.441], [-1.751, 3.926, 18.443], [-3.62, 6.966, 18.629], [0.964, 3.93, 18.666], [0.918, 6.969, 18.658], [0.938, 10.041, 18.657], [-1.324, 8.521, 19.411], [3.232, 5.443, 19.435], [-1.359, 2.391, 19.362], [-1.319, 5.43, 19.418], [0.532, 2.381, 19.551], [0.53, 5.436, 19.656], [0.522, 8.51, 19.627], [0.542, 11.573, 19.626], [-2.542, 6.965, 20.278], [2.045, 3.914, 20.361], [2.0, 6.975, 20.288], [-2.593, 3.912, 20.353]]}}], "notes_on_the_results": {"notes": ["at electron barriers under 0.31 eV the Fermi level is inside r²SCAN's own conduction band, whose electrons may hold the barrier up", "the search could add or remove atoms at the chemical potentials given, as if from a reservoir, and the interface energy includes what that gained; had the two crystals been their only source, with pure elements left over, the same cells would give 2.10 J/m², or less if those elements reacted in turn", "the valence edge is the highest level on the k-mesh, without spin–orbit coupling, so the gap and the hole barrier may be a little over this method's converged values"]}, "run_times": ["structure search with the learned potential PET-MAD, 3 runs (207 to 214 atoms): 1,410 to 1,853 s each on 16 vCPUs (AMD EPYC).", "r²SCAN relaxation, 3 runs (207 to 214 atoms): 472 to 1,477 s each on 16 vCPUs (AMD EPYC, Intel Xeon).", "r²SCAN single point (207 atoms): 958 s on 16 vCPUs (AMD EPYC).", "r²SCAN single point, 2 runs (207 to 214 atoms): 208 to 347 s each on 16 vCPUs (AMD EPYC)."]}